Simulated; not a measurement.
{"series": "on α-cristobalite SiO₂(101) with 4.9 single silanols per nm²: first Si₂Cl₆ binds at O–H and loses Cl as HCl; and in this step HY replaces the grafted group's SiCl₃ with Y, releasing SiHCl₃", "what_changes": "the molecule HY", "about": "These values are gathered from the members' own records, and the series may have further members that aren't given here. A pair of members is compared in the methods that have both. The methods disagree on it if two put it in opposite orders, each by more than any stated margin, and it's otherwise too close to tell if one is within that margin. Signs are counted likewise. A percentage is null where the mean size is within the margin. Agreement between methods doesn't show that they're right.", "quantities": [{"quantity": "the barrier from the lowest earlier minimum on the surface to the saddle, in eV", "methods_and_checks": ["Plane-wave PAW DFT on slabs in VASP 6.6.1, with no zero-point terms. A learned potential proposed the structures, r²SCAN+rVV10 converged them, and any other method is a single point on those. This sort of step missed our check against measurements. Against 4 measured apparent activation energies, of silanes with silica's OH and of water with Al–CH₃, with zero-point terms added, r²SCAN+rVV10 was off by 0.27 eV on average (31% of their mean size), and too low in 2. On the same structures the error was 0.26 eV (30%) in HSE06-D3(BJ), 0.28 eV (33%) in rev-vdW-DF2, 0.48 eV (56%) in RPBE. Of 5 differences over 0.3 eV between those cases, r²SCAN+rVV10 had the right sign in 3, and was off by 0.45 eV (55%) on average. One reference was measured in supercritical CO₂, and one is our slope through two measured rates. No barrier of a metal precursor, or on a nitride, was checked. As a rough test of energies, one molecule's ligand exchanges in r²SCAN+rVV10 released this share of a whole cycle's measured heat, which includes the film's condensation: 72% for Al₂O₃. These checks, and any counts of repeated searches, are from calculations in our DFT code, another code. On our DFT code's structures for 81 cases, VASP's barriers and energies differed from that code's by a mean 0.016 eV in r²SCAN+rVV10 (1.4% of their mean size), by 0.009 eV or less in HSE06-D3(BJ) and RPBE (under 1%), and by 0.031 eV in rev-vdW-DF2 (3%). In the 38 quickest of 64 cases that were repeated whole, r²SCAN+rVV10's values differed by a median 0.013 eV (1%). But three of those searches ended with another path or site, and had values up to fourfold, or 1.5 eV, apart. RPBE has no dispersion term, so can put a state that dispersion binds, as it does a large adsorbed molecule, far too high. The methods' agreement is therefore also counted without it. A value “on a cluster” is a hybrid's on the slab, corrected to the named method on a cluster that is cut from it, and so isn't independent of that hybrid's."], "members": [{"member": "H₂O", "note": "Its own record lists a doubt.", "r²SCAN+rVV10": 1.81, "CCSD(T) on a cluster": 2.02, "HSE06-D3(BJ)": 1.87, "rev-vdW-DF2": 1.69, "RPBE": 2.0, "ωB97M-V on a cluster": 1.79}, {"member": "NH₃", "note": "Its own record lists a doubt.", "r²SCAN+rVV10": 1.37, "CCSD(T) on a cluster": 1.4, "HSE06-D3(BJ)": 1.34, "rev-vdW-DF2": 1.25, "RPBE": 1.26, "ωB97M-V on a cluster": 1.29}], "agreement": {"margin": 0.03, "all methods but CCSD(T) on a cluster and RPBE and ωB97M-V on a cluster": {"on_each_member's_sign": {"agree": 2, "disagree": 0}, "on_each_pair's_order": {"agree": 1, "disagree": 0}}, "all methods": {"on_each_member's_sign": {"agree": 2, "disagree": 0}, "on_each_pair's_order": {"agree": 1, "disagree": 0}}, "HSE06-D3(BJ) against r²SCAN+rVV10": {"on_each_member's_sign": {"agree": 2, "disagree": 0}, "on_each_pair's_order": {"agree": 1, "disagree": 0}, "mean_difference": 0.015, "mean_absolute_difference_as_percent_of_the_mean_size": 2.8, "mean_absolute_difference_in_changes_between_members_as_percent_of_their_mean_size": 20.5}, "rev-vdW-DF2 against r²SCAN+rVV10": {"on_each_member's_sign": {"agree": 2, "disagree": 0}, "on_each_pair's_order": {"agree": 1, "disagree": 0}, "mean_difference": -0.12, "mean_absolute_difference_as_percent_of_the_mean_size": 7.5, "mean_absolute_difference_in_changes_between_members_as_percent_of_their_mean_size": 0.0}, "CCSD(T) on a cluster against r²SCAN+rVV10": {"on_each_member's_sign": {"agree": 2, "disagree": 0}, "on_each_pair's_order": {"agree": 1, "disagree": 0}, "mean_difference": 0.12, "mean_absolute_difference_as_percent_of_the_mean_size": 7.5, "mean_absolute_difference_in_changes_between_members_as_percent_of_their_mean_size": 40.9}, "RPBE against r²SCAN+rVV10": {"on_each_member's_sign": {"agree": 2, "disagree": 0}, "on_each_pair's_order": {"agree": 1, "disagree": 0}, "mean_difference": 0.04, "mean_absolute_difference_as_percent_of_the_mean_size": 9.4, "mean_absolute_difference_in_changes_between_members_as_percent_of_their_mean_size": 68.2}, "ωB97M-V on a cluster against r²SCAN+rVV10": {"on_each_member's_sign": {"agree": 2, "disagree": 0}, "on_each_pair's_order": {"agree": 1, "disagree": 0}, "mean_difference": -0.05, "mean_absolute_difference_as_percent_of_the_mean_size": 3.1, "mean_absolute_difference_in_changes_between_members_as_percent_of_their_mean_size": 13.6}}}, {"quantity": "the largest rise on the whole way from the reactants to the products, any desorption included, in eV", "methods_and_checks": ["Plane-wave PAW DFT on slabs in VASP 6.6.1, with no zero-point terms. A learned potential proposed the structures, r²SCAN+rVV10 converged them, and any other method is a single point on those. This sort of step missed our check against measurements. Against 4 measured apparent activation energies, of silanes with silica's OH and of water with Al–CH₃, with zero-point terms added, r²SCAN+rVV10 was off by 0.27 eV on average (31% of their mean size), and too low in 2. On the same structures the error was 0.26 eV (30%) in HSE06-D3(BJ), 0.28 eV (33%) in rev-vdW-DF2, 0.48 eV (56%) in RPBE. Of 5 differences over 0.3 eV between those cases, r²SCAN+rVV10 had the right sign in 3, and was off by 0.45 eV (55%) on average. One reference was measured in supercritical CO₂, and one is our slope through two measured rates. No barrier of a metal precursor, or on a nitride, was checked. As a rough test of energies, one molecule's ligand exchanges in r²SCAN+rVV10 released this share of a whole cycle's measured heat, which includes the film's condensation: 72% for Al₂O₃. These checks, and any counts of repeated searches, are from calculations in our DFT code, another code. On our DFT code's structures for 81 cases, VASP's barriers and energies differed from that code's by a mean 0.016 eV in r²SCAN+rVV10 (1.4% of their mean size), by 0.009 eV or less in HSE06-D3(BJ) and RPBE (under 1%), and by 0.031 eV in rev-vdW-DF2 (3%). In the 38 quickest of 64 cases that were repeated whole, r²SCAN+rVV10's values differed by a median 0.013 eV (1%). But three of those searches ended with another path or site, and had values up to fourfold, or 1.5 eV, apart. RPBE has no dispersion term, so can put a state that dispersion binds, as it does a large adsorbed molecule, far too high. The methods' agreement is therefore also counted without it. A value “on a cluster” is a hybrid's on the slab, corrected to the named method on a cluster that is cut from it, and so isn't independent of that hybrid's."], "members": [{"member": "H₂O", "note": "Its own record lists a doubt.", "r²SCAN+rVV10": 1.81, "CCSD(T) on a cluster": 2.02, "HSE06-D3(BJ)": 1.87, "rev-vdW-DF2": 1.69, "RPBE": 2.0, "ωB97M-V on a cluster": 1.79}, {"member": "NH₃", "note": "Its own record lists a doubt.", "r²SCAN+rVV10": 1.37, "CCSD(T) on a cluster": 1.4, "HSE06-D3(BJ)": 1.34, "rev-vdW-DF2": 1.25, "RPBE": 1.26, "ωB97M-V on a cluster": 1.29}], "agreement": {"margin": 0.03, "all methods but CCSD(T) on a cluster and RPBE and ωB97M-V on a cluster": {"on_each_member's_sign": {"agree": 2, "disagree": 0}, "on_each_pair's_order": {"agree": 1, "disagree": 0}}, "all methods": {"on_each_member's_sign": {"agree": 2, "disagree": 0}, "on_each_pair's_order": {"agree": 1, "disagree": 0}}, "HSE06-D3(BJ) against r²SCAN+rVV10": {"on_each_member's_sign": {"agree": 2, "disagree": 0}, "on_each_pair's_order": {"agree": 1, "disagree": 0}, "mean_difference": 0.015, "mean_absolute_difference_as_percent_of_the_mean_size": 2.8, "mean_absolute_difference_in_changes_between_members_as_percent_of_their_mean_size": 20.5}, "rev-vdW-DF2 against r²SCAN+rVV10": {"on_each_member's_sign": {"agree": 2, "disagree": 0}, "on_each_pair's_order": {"agree": 1, "disagree": 0}, "mean_difference": -0.12, "mean_absolute_difference_as_percent_of_the_mean_size": 7.5, "mean_absolute_difference_in_changes_between_members_as_percent_of_their_mean_size": 0.0}, "CCSD(T) on a cluster against r²SCAN+rVV10": {"on_each_member's_sign": {"agree": 2, "disagree": 0}, "on_each_pair's_order": {"agree": 1, "disagree": 0}, "mean_difference": 0.12, "mean_absolute_difference_as_percent_of_the_mean_size": 7.5, "mean_absolute_difference_in_changes_between_members_as_percent_of_their_mean_size": 40.9}, "RPBE against r²SCAN+rVV10": {"on_each_member's_sign": {"agree": 2, "disagree": 0}, "on_each_pair's_order": {"agree": 1, "disagree": 0}, "mean_difference": 0.04, "mean_absolute_difference_as_percent_of_the_mean_size": 9.4, "mean_absolute_difference_in_changes_between_members_as_percent_of_their_mean_size": 68.2}, "ωB97M-V on a cluster against r²SCAN+rVV10": {"on_each_member's_sign": {"agree": 2, "disagree": 0}, "on_each_pair's_order": {"agree": 1, "disagree": 0}, "mean_difference": -0.05, "mean_absolute_difference_as_percent_of_the_mean_size": 3.1, "mean_absolute_difference_in_changes_between_members_as_percent_of_their_mean_size": 13.6}}}, {"quantity": "the saddle's energy from the gas, in eV", "methods_and_checks": ["Plane-wave PAW DFT on slabs in VASP 6.6.1, with no zero-point terms. A learned potential proposed the structures, r²SCAN+rVV10 converged them, and any other method is a single point on those. This sort of step missed our check against measurements. Against 4 measured apparent activation energies, of silanes with silica's OH and of water with Al–CH₃, with zero-point terms added, r²SCAN+rVV10 was off by 0.27 eV on average (31% of their mean size), and too low in 2. On the same structures the error was 0.26 eV (30%) in HSE06-D3(BJ), 0.28 eV (33%) in rev-vdW-DF2, 0.48 eV (56%) in RPBE. Of 5 differences over 0.3 eV between those cases, r²SCAN+rVV10 had the right sign in 3, and was off by 0.45 eV (55%) on average. One reference was measured in supercritical CO₂, and one is our slope through two measured rates. No barrier of a metal precursor, or on a nitride, was checked. As a rough test of energies, one molecule's ligand exchanges in r²SCAN+rVV10 released this share of a whole cycle's measured heat, which includes the film's condensation: 72% for Al₂O₃. These checks, and any counts of repeated searches, are from calculations in our DFT code, another code. On our DFT code's structures for 81 cases, VASP's barriers and energies differed from that code's by a mean 0.016 eV in r²SCAN+rVV10 (1.4% of their mean size), by 0.009 eV or less in HSE06-D3(BJ) and RPBE (under 1%), and by 0.031 eV in rev-vdW-DF2 (3%). In the 38 quickest of 64 cases that were repeated whole, r²SCAN+rVV10's values differed by a median 0.013 eV (1%). But three of those searches ended with another path or site, and had values up to fourfold, or 1.5 eV, apart. RPBE has no dispersion term, so can put a state that dispersion binds, as it does a large adsorbed molecule, far too high. The methods' agreement is therefore also counted without it. A value “on a cluster” is a hybrid's on the slab, corrected to the named method on a cluster that is cut from it, and so isn't independent of that hybrid's."], "members": [{"member": "H₂O", "note": "Its own record lists a doubt.", "r²SCAN+rVV10": 1.13, "CCSD(T) on a cluster": 1.35, "HSE06-D3(BJ)": 1.18, "rev-vdW-DF2": 1.05, "RPBE": 1.59, "ωB97M-V on a cluster": 1.11}, {"member": "NH₃", "note": "Its own record lists a doubt.", "r²SCAN+rVV10": 0.47, "CCSD(T) on a cluster": 0.58, "HSE06-D3(BJ)": 0.44, "rev-vdW-DF2": 0.39, "RPBE": 0.97, "ωB97M-V on a cluster": 0.38}], "agreement": {"margin": 0.03, "all methods but CCSD(T) on a cluster and RPBE and ωB97M-V on a cluster": {"on_each_member's_sign": {"agree": 2, "disagree": 0}, "on_each_pair's_order": {"agree": 1, "disagree": 0}}, "all methods": {"on_each_member's_sign": {"agree": 2, "disagree": 0}, "on_each_pair's_order": {"agree": 1, "disagree": 0}}, "HSE06-D3(BJ) against r²SCAN+rVV10": {"on_each_member's_sign": {"agree": 2, "disagree": 0}, "on_each_pair's_order": {"agree": 1, "disagree": 0}, "mean_difference": 0.01, "mean_absolute_difference_as_percent_of_the_mean_size": 5.0, "mean_absolute_difference_in_changes_between_members_as_percent_of_their_mean_size": 12.1}, "rev-vdW-DF2 against r²SCAN+rVV10": {"on_each_member's_sign": {"agree": 2, "disagree": 0}, "on_each_pair's_order": {"agree": 1, "disagree": 0}, "mean_difference": -0.08, "mean_absolute_difference_as_percent_of_the_mean_size": 10.0, "mean_absolute_difference_in_changes_between_members_as_percent_of_their_mean_size": 0.0}, "CCSD(T) on a cluster against r²SCAN+rVV10": {"on_each_member's_sign": {"agree": 2, "disagree": 0}, "on_each_pair's_order": {"agree": 1, "disagree": 0}, "mean_difference": 0.165, "mean_absolute_difference_as_percent_of_the_mean_size": 20.6, "mean_absolute_difference_in_changes_between_members_as_percent_of_their_mean_size": 16.7}, "RPBE against r²SCAN+rVV10": {"on_each_member's_sign": {"agree": 2, "disagree": 0}, "on_each_pair's_order": {"agree": 1, "disagree": 0}, "mean_difference": 0.48, "mean_absolute_difference_as_percent_of_the_mean_size": 60.0, "mean_absolute_difference_in_changes_between_members_as_percent_of_their_mean_size": 6.1}, "ωB97M-V on a cluster against r²SCAN+rVV10": {"on_each_member's_sign": {"agree": 2, "disagree": 0}, "on_each_pair's_order": {"agree": 1, "disagree": 0}, "mean_difference": -0.055, "mean_absolute_difference_as_percent_of_the_mean_size": 6.9, "mean_absolute_difference_in_changes_between_members_as_percent_of_their_mean_size": 10.6}}}, {"quantity": "the adsorption energy, in eV", "methods_and_checks": ["Plane-wave PAW DFT on slabs in VASP 6.6.1, with no zero-point terms. A learned potential proposed the structures, r²SCAN+rVV10 converged them, and any other method is a single point on those. This sort of step missed our check against measurements. Against 4 measured apparent activation energies, of silanes with silica's OH and of water with Al–CH₃, with zero-point terms added, r²SCAN+rVV10 was off by 0.27 eV on average (31% of their mean size), and too low in 2. On the same structures the error was 0.26 eV (30%) in HSE06-D3(BJ), 0.28 eV (33%) in rev-vdW-DF2, 0.48 eV (56%) in RPBE. Of 5 differences over 0.3 eV between those cases, r²SCAN+rVV10 had the right sign in 3, and was off by 0.45 eV (55%) on average. One reference was measured in supercritical CO₂, and one is our slope through two measured rates. No barrier of a metal precursor, or on a nitride, was checked. As a rough test of energies, one molecule's ligand exchanges in r²SCAN+rVV10 released this share of a whole cycle's measured heat, which includes the film's condensation: 72% for Al₂O₃. These checks, and any counts of repeated searches, are from calculations in our DFT code, another code. On our DFT code's structures for 81 cases, VASP's barriers and energies differed from that code's by a mean 0.016 eV in r²SCAN+rVV10 (1.4% of their mean size), by 0.009 eV or less in HSE06-D3(BJ) and RPBE (under 1%), and by 0.031 eV in rev-vdW-DF2 (3%). In the 38 quickest of 64 cases that were repeated whole, r²SCAN+rVV10's values differed by a median 0.013 eV (1%). But three of those searches ended with another path or site, and had values up to fourfold, or 1.5 eV, apart. RPBE has no dispersion term, so can put a state that dispersion binds, as it does a large adsorbed molecule, far too high. The methods' agreement is therefore also counted without it. A value “on a cluster” is a hybrid's on the slab, corrected to the named method on a cluster that is cut from it, and so isn't independent of that hybrid's."], "members": [{"member": "H₂O", "note": "Its own record lists a doubt.", "r²SCAN+rVV10": -0.69, "CCSD(T) on a cluster": -0.67, "HSE06-D3(BJ)": -0.68, "rev-vdW-DF2": -0.64, "RPBE": -0.41, "ωB97M-V on a cluster": -0.68}, {"member": "NH₃", "note": "Its own record lists a doubt.", "r²SCAN+rVV10": -0.91, "CCSD(T) on a cluster": -0.82, "HSE06-D3(BJ)": -0.91, "rev-vdW-DF2": -0.85, "RPBE": -0.3, "ωB97M-V on a cluster": -0.91}], "agreement": {"margin": 0.03, "all methods but CCSD(T) on a cluster and RPBE and ωB97M-V on a cluster": {"on_each_member's_sign": {"agree": 2, "disagree": 0}, "on_each_pair's_order": {"agree": 1, "disagree": 0}}, "all methods": {"on_each_member's_sign": {"agree": 2, "disagree": 0}, "on_each_pair's_order": {"agree": 0, "disagree": 1}}, "HSE06-D3(BJ) against r²SCAN+rVV10": {"on_each_member's_sign": {"agree": 2, "disagree": 0}, "on_each_pair's_order": {"agree": 1, "disagree": 0}, "mean_difference": 0.005, "mean_absolute_difference_as_percent_of_the_mean_size": 0.6, "mean_absolute_difference_in_changes_between_members_as_percent_of_their_mean_size": 4.5}, "rev-vdW-DF2 against r²SCAN+rVV10": {"on_each_member's_sign": {"agree": 2, "disagree": 0}, "on_each_pair's_order": {"agree": 1, "disagree": 0}, "mean_difference": 0.055, "mean_absolute_difference_as_percent_of_the_mean_size": 6.9, "mean_absolute_difference_in_changes_between_members_as_percent_of_their_mean_size": 4.5}, "CCSD(T) on a cluster against r²SCAN+rVV10": {"on_each_member's_sign": {"agree": 2, "disagree": 0}, "on_each_pair's_order": {"agree": 1, "disagree": 0}, "mean_difference": 0.055, "mean_absolute_difference_as_percent_of_the_mean_size": 6.9, "mean_absolute_difference_in_changes_between_members_as_percent_of_their_mean_size": 31.8}, "RPBE against r²SCAN+rVV10": {"on_each_member's_sign": {"agree": 2, "disagree": 0}, "on_each_pair's_order": {"agree": 0, "disagree": 1}, "mean_difference": 0.445, "mean_absolute_difference_as_percent_of_the_mean_size": 55.6, "mean_absolute_difference_in_changes_between_members_as_percent_of_their_mean_size": 150.0}, "ωB97M-V on a cluster against r²SCAN+rVV10": {"on_each_member's_sign": {"agree": 2, "disagree": 0}, "on_each_pair's_order": {"agree": 1, "disagree": 0}, "mean_difference": 0.005, "mean_absolute_difference_as_percent_of_the_mean_size": 0.6, "mean_absolute_difference_in_changes_between_members_as_percent_of_their_mean_size": 4.5}}}, {"quantity": "the reaction energy, in eV", "methods_and_checks": ["Plane-wave PAW DFT on slabs in VASP 6.6.1, with no zero-point terms. A learned potential proposed the structures, r²SCAN+rVV10 converged them, and any other method is a single point on those. This sort of step missed our check against measurements. Against 4 measured apparent activation energies, of silanes with silica's OH and of water with Al–CH₃, with zero-point terms added, r²SCAN+rVV10 was off by 0.27 eV on average (31% of their mean size), and too low in 2. On the same structures the error was 0.26 eV (30%) in HSE06-D3(BJ), 0.28 eV (33%) in rev-vdW-DF2, 0.48 eV (56%) in RPBE. Of 5 differences over 0.3 eV between those cases, r²SCAN+rVV10 had the right sign in 3, and was off by 0.45 eV (55%) on average. One reference was measured in supercritical CO₂, and one is our slope through two measured rates. No barrier of a metal precursor, or on a nitride, was checked. As a rough test of energies, one molecule's ligand exchanges in r²SCAN+rVV10 released this share of a whole cycle's measured heat, which includes the film's condensation: 72% for Al₂O₃. These checks, and any counts of repeated searches, are from calculations in our DFT code, another code. On our DFT code's structures for 81 cases, VASP's barriers and energies differed from that code's by a mean 0.016 eV in r²SCAN+rVV10 (1.4% of their mean size), by 0.009 eV or less in HSE06-D3(BJ) and RPBE (under 1%), and by 0.031 eV in rev-vdW-DF2 (3%). In the 38 quickest of 64 cases that were repeated whole, r²SCAN+rVV10's values differed by a median 0.013 eV (1%). But three of those searches ended with another path or site, and had values up to fourfold, or 1.5 eV, apart. RPBE has no dispersion term, so can put a state that dispersion binds, as it does a large adsorbed molecule, far too high. The methods' agreement is therefore also counted without it. A value “on a cluster” is a hybrid's on the slab, corrected to the named method on a cluster that is cut from it, and so isn't independent of that hybrid's."], "members": [{"member": "H₂O", "note": "Its own record lists a doubt.", "r²SCAN+rVV10": -1.3, "HSE06-D3(BJ)": -1.03, "rev-vdW-DF2": -1.1, "RPBE": -1.41}, {"member": "NH₃", "note": "Its own record lists a doubt.", "r²SCAN+rVV10": -0.87, "HSE06-D3(BJ)": -0.68, "rev-vdW-DF2": -0.75, "RPBE": -1.05}], "agreement": {"margin": 0.03, "all methods but RPBE": {"on_each_member's_sign": {"agree": 2, "disagree": 0}, "on_each_pair's_order": {"agree": 1, "disagree": 0}}, "all methods": {"on_each_member's_sign": {"agree": 2, "disagree": 0}, "on_each_pair's_order": {"agree": 1, "disagree": 0}}, "HSE06-D3(BJ) against r²SCAN+rVV10": {"on_each_member's_sign": {"agree": 2, "disagree": 0}, "on_each_pair's_order": {"agree": 1, "disagree": 0}, "mean_difference": 0.23, "mean_absolute_difference_as_percent_of_the_mean_size": 21.2, "mean_absolute_difference_in_changes_between_members_as_percent_of_their_mean_size": 18.6}, "rev-vdW-DF2 against r²SCAN+rVV10": {"on_each_member's_sign": {"agree": 2, "disagree": 0}, "on_each_pair's_order": {"agree": 1, "disagree": 0}, "mean_difference": 0.16, "mean_absolute_difference_as_percent_of_the_mean_size": 14.7, "mean_absolute_difference_in_changes_between_members_as_percent_of_their_mean_size": 18.6}, "RPBE against r²SCAN+rVV10": {"on_each_member's_sign": {"agree": 2, "disagree": 0}, "on_each_pair's_order": {"agree": 1, "disagree": 0}, "mean_difference": -0.145, "mean_absolute_difference_as_percent_of_the_mean_size": 13.4, "mean_absolute_difference_in_changes_between_members_as_percent_of_their_mean_size": 16.3}}}]}